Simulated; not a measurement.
{"formula": "Cr", "space_group": "Im-3m", "property": "the elastic constants, and the bulk, shear and Young's moduli, in a hybrid", "method": {"name": "small strains in a hybrid, starting from the crystal as relaxed in B3LYP", "program": "dft", "run_in": "B3LYP", "in_general": "The crystal is strained slightly along each independent direction, in the hybrid that relaxed it and its own magnetic order. Each cell's atoms are relaxed on a coarse k-mesh, and r²SCAN's change of stress on a fine one corrects for that, except in a magnetic or correlated insulator, or where a strain nearly closes r²SCAN's gap. The moduli are Hill's means at 0 K. The DFT code relaxes the crystal and each strained cell's atoms, and gives the stresses. Our own scripts combine them and fit the constants."}, "caution": "Some of these results are doubtful; see the notes after them.", "values": {"bulk_modulus_in_GPa": 89, "shear_modulus_in_GPa": 96, "Young's_modulus_in_GPa": 212}, "structure": {"cell": {"a": 3.057}, "sites": [["Cr", "2a", 0, 0, 0]], "relaxed_in": "B3LYP", "starting_structure": "a measured one from the Crystallography Open Database"}, "notes_on_the_results": {"notes": ["The DFT code strained the relaxed crystal in B3LYP. Its largest moment is 3.09 μB. Its stresses are corrected for a coarse k-mesh by runs of r²SCAN. r²SCAN has next to no gap there, so that correction is rough. With unscreened exchange a metal's shear constants may be further off. HSE06 is poor for d metals. In a magnetic alloy or element, B3LYP has several states of the d orbitals, and one of lower symmetry may lie below this one. In our tests in HSE06 one did in four of eight such metals, by 0.04 to 0.21 eV per atom.", "Elastic constants in GPa (atoms relaxed under strains of about 2%): C₁₁ = 232, C₁₂ = 18.0, C₄₄ = 89.3.", "A polycrystal, by Hill's mean: bulk modulus 89.4 GPa, shear modulus 96.0 GPa, Young's modulus 212 GPa, Poisson's ratio 0.10.", "With 2,000 k-points on the coarse mesh in place of 1,458, the bulk and shear moduli are 89.7 and 95.8 GPa, and single strains' stiffnesses move by up to 1%.", "Held at the hybrid's lattice and not its own, and with its atoms relaxed, r²SCAN gives a bulk modulus of 73.6 GPa and a shear modulus of 97.0 GPa."], "on_the_method": {"caveats": ["The DFT code strained the relaxed crystal in B3LYP. Its largest moment is 3.09 μB. Its stresses are corrected for a coarse k-mesh by runs of r²SCAN.", "With 2,000 k-points on the coarse mesh in place of 1,458, the bulk and shear moduli are 89.7 and 95.8 GPa, and single strains' stiffnesses move by up to 1%.", "r²SCAN has next to no gap there, so that correction is rough. With unscreened exchange a metal's shear constants may be further off. HSE06 is poor for d metals. In a magnetic alloy or element, B3LYP has several states of the d orbitals, and one of lower symmetry may lie below this one. In our tests in HSE06 one did in four of eight such metals, by 0.04 to 0.21 eV per atom."]}}, "run_times": {"this_calculation": ["r²SCAN relaxation in a fixed cell for the elastic constants, 3 runs (2 atoms, 27×27×27 k-mesh, spin-polarised, 1 step): 4 to 15 s each on 16 vCPUs (AMD EPYC), summing to 32 s.", "B3LYP relaxation in a fixed cell for the elastic constants, 3 runs (2 atoms, 1,458 k-points, spin-polarised, 1 step): 37 s to 4.0 min each on 16 vCPUs, summing to 8.1 min.", "r²SCAN single point for the elastic constants, 6 runs (2 atoms, spin-polarised): from 2 s (1,458 k-points) to 8 s (27×27×27 k-mesh) on 4 vCPUs (Intel Xeon), summing to 33 s.", "r²SCAN single point for the elastic constants, 2 runs (2 atoms, 27×27×27 k-mesh, spin-polarised): 9 to 28 s each on 16 vCPUs.", "B3LYP single point for the elastic constants, 2 runs (2 atoms, 2,000 k-points, spin-polarised): 4.5 to 5.2 min each on 16 vCPUs.", "Together these used 5.1 vCPU-hours."]}}